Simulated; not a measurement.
{"material": "amorphous SiO₂/largely crystalline HfO₂ with an oxide layer of P", "family": "dipole layers between amorphous silica and largely crystalline hafnia", "design": {"dopant": "P", "codopant": null, "share": 50}, "added_cations_1e14_per_cm2": {"P": 7.26}, "method": "Learned potentials made this structure. NEP89 quenched the two films, and PET-MAD relaxed them, and then, with every mass set to 25 u, melted the middle of the stack at 5000 K, held it at 3200 K for 4.5 ps, cooled it to 1400 K in 9 ps and then to 100 K, and relaxed it. r²SCAN at 500 eV (PAW, Γ point, dipole correction) then relaxed it for up to 12 steps, towards 0.12 eV/Å. Atoms tagged 0 stayed where the potentials put them, and those tagged 2 moved as one body. The undoped stacks' and crystalline oxides' values were calculated beforehand in the DFT code, with the same PAW files. A threshold shift is the vacuum step of a blank, which is the same stack with a layer of HfO₂, less this stack's. In trials with P alone, no chain of bonds joined the silica to the hafnia in 3 of 16 cells. The shift of such a cell is that of two separate faces with the oxide between them, and not of a bonded gate stack.", "check_against_measurements": "This method missed its check: for six elements, differences between mean shifts were 0.32 V off, where 0.25 was allowed and predicting no change gives 0.44. That supports a large change's direction, and not its size. The other quantities are unchecked. No measured shift was compared for P.", "limits": "There is no silicon channel, gate metal or fixed charge, and the layer was put at the interface by hand. The potentials have no explicit long-range electrostatics. PET-MAD's energies favour large dipoles more than r²SCAN's do, so it probably exaggerates differences between layers. The slab's free faces can set its gap. The melt's height is fixed by an assumed volume for each oxide, which the added thickness mostly repeats.", "note": "This is one small glass. Its step scatters from glass to glass by 0.6 to 1.2 V, depending on the layer, so only the mean of many is a prediction. A state's shares are as the DFT code divides it among the atoms, and another division would give other shares.", "zero_of_the_shifts": "The blank only adds HfO₂ to HfO₂, which should shift nothing, yet its vacuum step lies 0.26 ± 0.05 V from that of the stack with no layer, for an unknown cause. So the zero of these shifts is unsure by about that much, and those from the blank were mostly more negative than the measured ones.", "threshold_shift_of_all_cells_V": {"mean": -0.386, "standard_error": 0.126, "cells": 123, "mean_from_the_stack_with_no_layer": -0.117}, "r2SCAN": {"vacuum_step_hafnia_less_silica_eV": -2.491, "slab_gap_eV": 2.541, "highest_filled_state_shares": {"O": 0.95, "Si": 0.01, "Hf": 0.0, "P": 0.04}, "lowest_empty_state_shares": {"O": 0.39, "Si": 0.0, "Hf": 0.61, "P": 0.0}, "threshold_shift_V": 1.695, "largest_force_left_eV_per_angstrom": 0.068, "dopants": {"P": {"effective_coordination_number": 3.88, "oxygen_bond_angstrom": 1.537, "share_of_its_oxygens_on_Si": 0.3, "share_of_its_oxygens_on_Hf": 0.53}}, "Si_O_Si_bridges": 44, "oxygens_on_one_Si": 9, "O_O_bonds": 0}, "structure_from_the_learned_potentials": {"cell_angstrom": [10.5, 10.5, 30.0], "elements": "O Si O O Si O O O Si O O O Si Si O O Si O O Si Si Si O O O O O O O Si Si O O Si O Si Si O Si O O O O O O O Si O O Si O Si O Si O Si O O O Si O O O Si O O Si Si O O O O O O Hf O O Hf O Hf O Hf O O Hf O O O O O O Hf O O Hf Hf O O Hf O Hf O O O O O O Hf Hf Hf O Hf O Hf Hf O Hf O O O O Hf O O O Hf Hf O O Hf O O O Hf O O Hf O O O Hf O O O O P O O O P O O O O O P O P O P O O O P O O P O O O P O", "tags": "1110100111100111100000000110110111001101000010001111101001101001000010112221222212112121221121211111221121111122211211221122122112221211122212211111111111111111111111111111", "positions_angstrom": [[1.103, 8.504, 14.168], [10.43, 1.907, 13.587], [5.969, 6.148, 9.029], [5.727, 4.44, 7.182], [2.984, 8.399, 10.717], [9.86, 3.636, 5.783], [4.069, 10.345, 7.521], [8.968, 10.141, 10.365], [9.0, 4.083, 12.666], [6.882, 3.641, 9.414], [3.192, 9.978, 13.766], [3.89, 1.062, 5.179], [5.192, 7.603, 5.967], [2.649, 8.453, 13.693], [0.369, 6.012, 10.171], [3.109, 5.867, 9.1], [1.573, 6.479, 9.162], [2.062, 2.992, 5.531], [9.553, 6.292, 5.941], [6.739, 4.906, 8.34], [4.602, 10.347, 5.976], [10.162, 10.208, 6.409], [0.714, 2.523, 7.719], [4.682, 3.587, 5.095], [3.867, 2.398, 7.437], [2.606, 1.634, 12.143], [1.33, 1.368, 14.236], [0.279, 1.008, 5.611], [9.171, 2.168, 9.632], [8.634, 8.886, 9.351], [3.622, 2.554, 5.818], [1.789, 7.998, 9.701], [3.374, 3.322, 16.299], [2.794, 1.051, 13.632], [6.201, 0.14, 6.144], [4.479, 6.776, 8.81], [10.169, 7.917, 13.806], [0.865, 1.185, 10.002], [4.22, 1.172, 8.463], [3.296, 1.51, 9.66], [7.399, 4.626, 5.207], [4.439, 8.884, 5.269], [8.222, 4.952, 7.654], [5.248, 6.187, 5.172], [5.73, 1.495, 8.918], [1.017, 6.368, 7.648], [5.783, 4.693, 5.59], [9.318, 7.638, 8.276], [8.468, 7.625, 10.436], [9.636, 6.671, 11.05], [2.752, 9.944, 10.963], [2.273, 0.953, 10.71], [10.46, 3.494, 13.164], [8.778, 4.847, 6.107], [2.889, 7.784, 12.237], [7.301, 9.563, 6.646], [8.658, 9.953, 5.868], [8.973, 5.387, 11.74], [8.896, 8.894, 14.314], [10.303, 7.266, 7.032], [10.303, 7.486, 17.937], [10.142, 0.188, 7.963], [4.367, 7.405, 7.337], [8.732, 1.334, 11.05], [7.586, 9.566, 8.249], [0.325, 8.695, 6.378], [10.347, 1.604, 8.73], [0.586, 2.57, 6.103], [8.302, 2.856, 11.978], [6.732, 8.081, 6.244], [9.804, 0.989, 12.393], [4.359, 7.946, 9.974], [8.728, 9.392, 22.891], [5.229, 6.669, 23.09], [1.73, 8.143, 24.476], [8.513, 1.851, 19.411], [3.471, 1.748, 24.9], [10.476, 0.307, 23.37], [5.222, 4.14, 22.894], [10.476, 5.556, 23.377], [4.006, 1.781, 14.498], [5.231, 8.143, 24.48], [3.544, 5.132, 21.181], [0.31, 3.789, 16.334], [6.977, 0.305, 23.377], [3.473, 2.608, 21.013], [6.975, 1.745, 24.905], [6.936, 2.988, 21.234], [10.479, 9.438, 24.843], [1.727, 6.669, 23.088], [5.705, 7.486, 19.484], [8.826, 3.434, 20.818], [1.726, 1.419, 23.084], [3.33, 8.054, 20.786], [8.723, 2.892, 24.481], [1.735, 9.131, 20.83], [3.56, 0.08, 21.244], [1.765, 0.119, 19.368], [10.413, 1.065, 19.331], [0.265, 2.602, 20.588], [1.723, 2.891, 24.477], [6.982, 9.439, 24.853], [3.968, 0.917, 16.881], [9.318, 9.656, 18.787], [3.478, 6.999, 24.9], [7.013, 10.31, 21.097], [10.267, 10.475, 21.179], [5.173, 3.743, 20.856], [8.635, 9.182, 20.832], [1.984, 4.34, 17.331], [10.475, 1.744, 24.901], [3.477, 5.556, 23.375], [8.728, 6.67, 23.089], [5.046, 9.098, 20.812], [1.875, 4.048, 20.701], [8.726, 1.422, 23.088], [10.105, 6.221, 19.556], [0.105, 7.926, 20.677], [3.481, 9.441, 24.851], [10.48, 6.997, 24.904], [9.898, 6.522, 14.646], [5.107, 9.61, 17.111], [5.234, 9.39, 22.895], [5.227, 1.418, 23.091], [2.36, 2.964, 18.788], [8.73, 8.143, 24.478], [6.976, 5.554, 23.378], [0.066, 5.165, 21.293], [6.878, 7.893, 21.568], [3.476, 0.305, 23.374], [6.966, 4.187, 24.854], [1.733, 9.39, 22.89], [0.043, 1.644, 17.405], [5.223, 2.893, 24.479], [8.44, 2.889, 16.915], [0.036, 9.613, 16.543], [6.959, 2.024, 18.003], [8.717, 4.142, 22.896], [6.981, 6.995, 24.905], [1.723, 4.14, 22.894], [3.519, 1.29, 19.461], [10.469, 4.187, 24.851], [3.472, 4.19, 24.852], [5.276, 2.527, 19.111], [3.441, 7.467, 14.745], [4.314, 2.158, 15.987], [8.817, 4.71, 19.393], [8.547, 5.476, 16.536], [6.609, 5.513, 20.888], [7.75, 8.478, 15.297], [2.855, 6.156, 16.783], [10.228, 7.61, 12.251], [3.079, 8.788, 16.854], [1.328, 5.254, 19.028], [7.096, 1.284, 10.762], [9.747, 8.829, 17.48], [5.146, 2.89, 11.078], [3.567, 7.436, 16.325], [9.58, 1.928, 15.028], [6.172, 2.409, 10.159], [4.672, 10.044, 19.034], [8.206, 7.262, 19.743], [6.732, 0.202, 17.568], [9.831, 2.572, 16.419], [7.453, 6.984, 14.848], [8.272, 4.688, 14.094], [8.567, 5.802, 15.123], [6.51, 9.296, 15.286], [5.758, 2.521, 16.236], [5.061, 7.519, 16.695], [6.811, 6.935, 20.357], [8.309, 8.419, 16.767]]}, "structure_after_r2SCAN": {"cell_angstrom": [10.5, 10.5, 30.0], "elements": "O Si O O Si O O O Si O O O Si Si O O Si O O Si Si Si O O O O O O O Si Si O O Si O Si Si O Si O O O O O O O Si O O Si O Si O Si O Si O O O Si O O O Si O O Si Si O O O O O O Hf O O Hf O Hf O Hf O O Hf O O O O O O Hf O O Hf Hf O O Hf O Hf O O O O O O Hf Hf Hf O Hf O Hf Hf O Hf O O O O Hf O O O Hf Hf O O Hf O O O Hf O O Hf O O O Hf O O O O P O O O P O O O O O P O P O P O O O P O O P O O O P O", "tags": "1110100111100111100000000110110111001101000010001111101001101001000010112221222212112121221121211111221121111122211211221122122112221211122212211111111111111111111111111111", "positions_angstrom": [[0.903, 8.419, 14.103], [10.328, 1.782, 13.503], [5.968, 6.15, 9.033], [5.727, 4.44, 7.182], [2.913, 8.345, 10.685], [9.86, 3.636, 5.783], [4.069, 10.345, 7.521], [8.944, 10.05, 10.348], [8.948, 3.959, 12.589], [6.889, 3.641, 9.42], [3.035, 9.817, 13.766], [3.89, 1.062, 5.179], [5.192, 7.603, 5.967], [2.445, 8.306, 13.621], [0.337, 5.914, 10.122], [3.117, 5.842, 9.101], [1.565, 6.416, 9.152], [2.062, 2.992, 5.531], [9.553, 6.292, 5.941], [6.739, 4.906, 8.34], [4.602, 10.347, 5.976], [10.162, 10.208, 6.409], [0.714, 2.523, 7.719], [4.682, 3.587, 5.095], [3.867, 2.398, 7.437], [2.481, 1.548, 12.14], [1.189, 1.226, 14.226], [0.279, 1.008, 5.611], [9.143, 2.116, 9.619], [8.597, 8.817, 9.328], [3.622, 2.554, 5.818], [1.73, 7.943, 9.668], [3.132, 3.134, 16.149], [2.633, 0.886, 13.587], [6.201, 0.14, 6.144], [4.479, 6.776, 8.81], [9.994, 7.796, 13.704], [0.86, 1.192, 9.976], [4.22, 1.172, 8.463], [3.344, 1.414, 9.712], [7.399, 4.626, 5.207], [4.439, 8.884, 5.269], [8.222, 4.952, 7.654], [5.248, 6.187, 5.172], [5.736, 1.536, 8.855], [1.017, 6.368, 7.648], [5.783, 4.693, 5.59], [9.318, 7.638, 8.276], [8.389, 7.521, 10.38], [9.568, 6.552, 10.959], [2.629, 9.872, 10.974], [2.236, 0.893, 10.686], [10.404, 3.379, 13.123], [8.778, 4.847, 6.107], [2.755, 7.676, 12.171], [7.301, 9.563, 6.646], [8.658, 9.953, 5.868], [8.922, 5.264, 11.67], [8.655, 8.725, 14.143], [10.303, 7.266, 7.032], [9.984, 7.208, 17.751], [10.142, 0.188, 7.963], [4.367, 7.405, 7.337], [8.691, 1.218, 10.984], [7.586, 9.566, 8.249], [0.325, 8.695, 6.378], [10.347, 1.604, 8.73], [0.586, 2.57, 6.103], [8.251, 2.718, 11.946], [6.732, 8.081, 6.244], [9.77, 0.861, 12.298], [4.317, 7.945, 9.97], [8.324, 8.972, 22.648], [4.824, 6.25, 22.847], [1.325, 7.724, 24.232], [8.181, 1.491, 19.222], [3.066, 1.328, 24.656], [10.071, -0.113, 23.126], [4.818, 3.72, 22.65], [10.071, 5.136, 23.133], [3.882, 1.63, 14.368], [4.827, 7.723, 24.237], [3.142, 4.752, 20.956], [0.012, 3.578, 16.188], [6.572, -0.114, 23.134], [3.089, 2.224, 20.78], [6.57, 1.325, 24.662], [6.566, 2.654, 20.978], [10.074, 9.019, 24.6], [1.322, 6.249, 22.845], [5.297, 7.146, 19.226], [8.481, 3.066, 20.592], [1.321, 1.0, 22.84], [2.921, 7.682, 20.518], [8.318, 2.472, 24.237], [1.326, 8.748, 20.577], [3.169, -0.313, 21.007], [1.405, -0.234, 19.137], [10.064, 0.696, 19.098], [-0.08, 2.215, 20.372], [1.319, 2.471, 24.234], [6.578, 9.019, 24.61], [3.714, 0.72, 16.698], [8.948, 9.335, 18.604], [3.074, 6.579, 24.656], [6.627, 9.939, 20.883], [9.886, 10.082, 20.958], [4.792, 3.378, 20.607], [8.232, 8.8, 20.598], [1.693, 4.102, 17.14], [10.071, 1.324, 24.658], [3.072, 5.136, 23.131], [8.323, 6.25, 22.846], [4.632, 8.723, 20.558], [1.486, 3.671, 20.456], [8.321, 1.002, 22.844], [9.691, 5.852, 19.292], [-0.31, 7.527, 20.463], [3.076, 9.022, 24.608], [10.076, 6.577, 24.661], [9.715, 6.403, 14.554], [4.836, 9.387, 16.875], [4.83, 8.97, 22.651], [4.822, 0.998, 22.848], [2.028, 2.674, 18.557], [8.325, 7.723, 24.234], [6.572, 5.135, 23.135], [-0.365, 4.765, 21.042], [6.478, 7.5, 21.318], [3.072, -0.114, 23.13], [6.562, 3.768, 24.611], [1.328, 8.971, 22.647], [-0.273, 1.411, 17.235], [4.818, 2.474, 24.236], [8.142, 2.666, 16.74], [-0.245, 9.378, 16.432], [6.66, 1.782, 17.844], [8.313, 3.722, 22.653], [6.576, 6.576, 24.662], [1.319, 3.72, 22.651], [3.154, 0.946, 19.213], [10.064, 3.768, 24.607], [3.067, 3.771, 24.608], [4.91, 2.192, 18.89], [3.154, 7.222, 14.635], [4.095, 1.993, 15.857], [8.402, 4.332, 19.163], [8.35, 5.33, 16.422], [6.17, 5.155, 20.594], [7.491, 8.269, 15.081], [2.601, 5.925, 16.69], [10.151, 7.487, 12.163], [2.798, 8.549, 16.723], [0.948, 4.937, 18.824], [7.058, 1.198, 10.693], [9.432, 8.548, 17.298], [5.163, 2.849, 11.07], [3.297, 7.2, 16.203], [9.347, 1.741, 14.855], [6.177, 2.385, 10.129], [4.366, 9.743, 18.806], [7.792, 6.898, 19.468], [6.44, -0.025, 17.358], [9.536, 2.359, 16.258], [7.248, 6.766, 14.654], [8.169, 4.51, 13.998], [8.396, 5.646, 15.006], [6.239, 9.066, 15.054], [5.522, 2.378, 16.134], [4.801, 7.297, 16.529], [6.4, 6.573, 20.084], [8.011, 8.2, 16.565]]}, "run_times": ["melt and quench of 2 cells with the learned potential PET-MAD, 64 runs (172 atoms): 2,562 to 6,478 s each on 4 vCPUs (AMD EPYC, Intel Xeon).", "r²SCAN relaxation, 127 runs (172 atoms): 106 to 929 s each on 16 vCPUs (AMD EPYC, Intel Xeon).", "HSE06 single point, 4 runs (172 atoms): 365 to 768 s each on 16 vCPUs (AMD EPYC, Intel Xeon)."]}